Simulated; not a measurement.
{"formula": "BaAuBi", "space_group": "I4_1md", "property": "Bader charges", "method": {"name": "r²SCAN+rVV10, with Bader's analysis of the density", "program": "our DFT code", "known_error": "In our tests on over 100 crystals, our DFT code's and VASP's mean charges of an element differed by 0.01 e in the median, and by about 0.3 e at most, in perchlorates, where our DFT code's match a calculation with all the electrons."}, "notes": ["A Bader charge is not an oxidation state: in a salt it's usually smaller, and in an alloy it also counts how the atoms share the space.", "Our own script averages the atoms' charges, and gives any maximum of the density on a bond between two like atoms of a non-metal or metalloid to those atoms.", "Electrons between the atoms, as in an electride, count as an atom's unless the density has a maximum there.", "The values leave out spin–orbit coupling."], "structure": {"cell": {"a": 4.807, "c": 16.996}, "sites": [["Ba", "4a", 0, 0, 0], ["Au", "4a", 0, 0, 0.4177], ["Bi", "4a", 0, 0, 0.5838]], "relaxed_in": "r²SCAN+rVV10", "starting_structure": "a calculated one from the Alexandria database"}, "values": {"mean_charges_e": {"Ba": 1.34, "Au": -0.83, "Bi": -0.51}, "mean_basin_volumes_Å3": {"Ba": 29.0, "Au": 32.5, "Bi": 36.7}}, "ground_state": {"method": "r²SCAN+rVV10", "program": "our DFT code", "energy_above_hull_meV_per_atom": 64, "magnetic_order": "none"}, "notes_on_the_results": {"notes": ["The remaining notes are on the crystal's structure and ground state.", "The crystal lies 64 meV per atom above another structure of this formula, in space group P6_3/mmc."]}, "run_times": {"this_property": ["Our DFT code, r²SCAN+rVV10 single point with Bader charges (6 atoms, 400 k-points): 53 s on 4 vCPUs (Intel Xeon)."]}}